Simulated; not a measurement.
{"formula": "KMnO2", "space_group": "P2_1/m", "property": "orbital make-up of the electronic states", "method": {"name": "r²SCAN+U (U = 1.7 eV on Mn), with Löwdin's projections of the states", "program": "our DFT code", "known_error": "In our tests on eleven compounds of Cr to Ni, VASP's U, which acts on other orbitals than our DFT code's, gave the d states 1 to 9 points more of the valence edge, in one made the lowest empty state another band's, and moved the d states' centre up by up to 0.4 eV and the anion's p down by up to 0.6 in the five where those were compared, while another choice of orbitals often changes a share by 10 to 60% of itself."}, "notes": ["Our DFT code projects the states on free atoms' orbitals, made orthogonal by Löwdin's method, and our own script averages over energy, so counts and shares are approximate.", "A shell's centre is the mean energy of the middle 80% of its filled states, over all its element's atoms, and its marks are the means around their 10% and 90% points. Its count includes its share of the bonds, so a formally empty shell has one too.", "What a shell has below the lowest energy that is counted, as in the 2s bands of N, O and F, is left out, so its count can be short.", "Energies are from the valence-band top, and states are counted down to −12 eV, or −17 for K 3p. A shell may have gaps between its marks, so its centre is a mean and needn't be a level. Weight in a distant band can pull a mark far out, and the centre too.", "The U lowers the filled states of the shell that it acts on and raises the empty ones, so these figures depend on its size.", "The shares of the highest filled and the lowest empty state are means over any states that are degenerate with them. Those within 0.3 eV can differ, since a flatter band nearby can outweigh that state.", "The rest of the states lies in shells that aren't named, such as most elements' outer s, or in no orbital, as between the atoms. Most metals' empty p shells aren't projected on, so their neighbours' counts and shares take in part of that weight.", "The remaining notes are on the crystal's structure and ground state.", "In our tests on oxides, the gap in r²SCAN with a U missed measured ones by 0.5 eV on average, and was about as often too wide as too narrow.", "r²SCAN+U can choose the wrong magnetic order, or give one to a crystal that really has none."], "caution": "The crystal's structure or ground state is in some doubt; see the notes after the results.", "values": {"filled_shells": {"K 3p": {"electrons_per_atom": 5.9, "centre_eV": -12.79, "lower_mark_eV": -13.3, "upper_mark_eV": -12.5}, "Mn 3d": {"electrons_per_atom": 5.0, "centre_eV": -3.06, "lower_mark_eV": -4.9, "upper_mark_eV": -0.6}, "O 2p": {"electrons_per_atom": 5.1, "centre_eV": -2.49, "lower_mark_eV": -4.5, "upper_mark_eV": -0.7}}, "shares_within_0.3_eV_of_the_valence_band_top_percent": {"O 2p": 59, "Mn 3d": 36, "the rest": 5}, "shares_within_0.3_eV_of_the_conduction_band_bottom_percent": {"Mn 3d": 54, "O 2p": 36, "the rest": 10}, "shares_of_the_highest_filled_state_percent": {"O 2p": 57, "Mn 3d": 38, "the rest": 5}, "shares_of_the_lowest_empty_state_percent": {"Mn 3d": 54, "O 2p": 32, "the rest": 14}}, "structure": {"cell": {"a": 6.239, "b": 11.32, "c": 10.107, "beta": 94.68}, "sites": [["K", "2e", 0.0767, 0.25, 0.178], ["K", "2e", 0.8325, 0.25, 0.5758], ["K", "4f", 0.0636, 0.6054, 0.1166], ["K", "4f", 0.1874, 0.0361, 0.4137], ["Mn", "2e", 0.3588, 0.25, 0.7201], ["Mn", "2e", 0.6214, 0.25, 0.272], ["Mn", "4f", 0.3637, 0.001, 0.7303], ["Mn", "4f", 0.4857, 0.1251, 0.0108], ["O", "2e", 0.2955, 0.25, 0.9452], ["O", "2e", 0.687, 0.25, 0.0547], ["O", "4f", 0.1646, 0.1213, 0.6691], ["O", "4f", 0.1921, 0.6276, 0.6587], ["O", "4f", 0.3078, 0.5018, 0.9424], ["O", "4f", 0.4235, 0.1222, 0.2289], ["O", "4f", 0.4318, 0.6263, 0.2666]], "relaxed_in": "r²SCAN+U (U = 1.7 eV on Mn)", "starting_structure": "a calculated one from the Materials Project"}, "ground_state": {"method": "r²SCAN+U", "program": "our DFT code", "energy_above_hull_meV_per_atom": 0, "magnetic_order": "ferrimagnetic"}, "notes_on_the_results": {"notes": ["The highest energy at which K 3p holds most of the states is −12.40 eV, and the next band begins 6.70 eV above that.", "The remaining notes are on the crystal's structure and ground state.", "Its opposed Mn moments are equal, as in an antiferromagnet, and it counts as ferrimagnetic only because no symmetry relates their sites.", "In its magnetic order, a distortion shifts atoms by up to 0.02 Å, which is averaged out in the structure that is given.", "The electrons with a U may settle in several states, and this is the lowest that a search found in this cell."]}, "run_times": {"this_property": ["Our DFT code, r²SCAN+U single point with density of states (48 atoms, 36 k-points, 270-point k-mesh for the density of states, spin-polarised): 18 min on 16 vCPUs (Intel Xeon)."]}}